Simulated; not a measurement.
{"subject": "A step of wet etching: the Ge–Si bond of Ge(SiH₃)(OH)₂–SiH₃, attacked in water by OH⁻, with 1 further water molecule", "context": "The cluster is a free molecule that stands for one site of SiGe, with no lattice to hold it. The etchant is met in TMAH, KOH and ammonia baths. Clusters and etchants are crossed systematically, so this needn't be a workable etch, and one step's rate isn't a film's etch rate.", "cluster_smiles": "[OH][Ge:1]([OH])([SiH3])[SiH3:2]", "etchant_smiles": "[OH-:3]", "numbered_atoms": "1 is the centre, 2 leaves it, and 3 or an atom like it attacks. Protons on N, O, S and halogens are free to move, so the names are of the starting forms.", "total_charge": -1, "method": {"search": "A learned potential (OrbMol-v2), with a correction for the solvent that we fitted to DFT, searched at random for the complexes, intermediates and saddles, with protons passing directly or by way of the other molecules. It kept only paths on which the named etchant breaks the named bond, though a water may bind the centre too, and which leave the cluster's other bonds whole. So an attack by another of the molecules, on another bond or on a capping group may be faster. Most of that search ran on a quicker network that we taught to copy the potential, which then refined the lowest. All structures are closed shells, so no path by way of radicals, or of the solid's own electrons and holes, was searched.", "structures_and_vibrations": "B3LYP-D4 in PySCF, in a C-PCM continuum of water with SMD's radii (but at least 2 Å for metals), then converged the lowest candidates, followed each saddle downhill to both its ends by relaxations in short steps, and gave the vibrations, by differences of its forces. Its basis is def2-SVP on H to F, and def2-TZVP on heavier atoms without the main groups' f functions, with diffuse functions on N, chalcogens and halogens. Every structure, vibration and energy here is from DFT or beyond. ", "energies": "Final energies are single points by PySCF, in the def2-TZVPD basis with density fitting, in SMD's continuum of water at 25 °C, with SMD18's radii for Br and I and at least 2 Å for each metal. Elements past Kr have def2's scalar-relativistic core potentials, and there is no other relativity, no spin–orbit coupling and no counterpoise correction. The second continuum is C-PCM, with 1.2 times the van der Waals radii (1.32 Å for H, and at least 2.4 Å for metals) and no surface tensions. The values in a vacuum are on the same structures. There most ions with two or more negative charges don't bind their last electrons, which only the basis holds in. CCSD(T) is a composite estimate of its basis limit in a vacuum, with ωB97M-V's solvation energy added: Hartree–Fock in quadruple zeta, MP2's correlation extrapolated from triple and quadruple zeta (both by PySCF), and Psi4's DLPNO-CCSD(T) less its local MP2 in triple zeta, with its normal cut-offs, but for a tight one on pairs and looser ones on triples. The bases are jun-cc-pV(n+d)Z for H, B to F and Al to Cl, cc-pwCVnZ for the d block, and aug-cc-pwCVnZ less its highest diffuse shell for the heavier p block, with core potentials from Cu on. The d block's outer cores and the heavier p block's d shells are correlated, and other cores are frozen. On 14 small reactions of ours, the local approximation was 0.014 eV (0.6% of their mean size) from canonical CCSD(T) on average, and at most 0.04 eV (3%), and bound every complex a little too weakly.", "charges_and_bond_orders": "Charges, Wiberg's bond orders (both in intrinsic atomic orbitals) and frontier levels are ωB97M-V's in SMD. Atoms are numbered by their lines in that point's own structure, and angles are in degrees.", "free_energies": "A free energy adds to each method's energy the zero-point and thermal terms of a rigid rotor and harmonic oscillator, with Grimme's free-rotor entropy for soft modes, at 1 mol/L. Each state is the lowest arrangement that was found for it, with no symmetry number or entropy of conformers, so values are for one bond. Changes of conformer and of hydrogen bonds, the moves of protons away from an intermediate's centre or within the reactants' and products' complexes, and a metal's uptake of water are all taken to be fast.", "barriers_and_rates": "The barrier is the largest rise in free energy along the path, from the separate reactants, their complex, or any intermediate that is reached before that rise's top. B3LYP-D4, with estimated thermal terms, judges which minima off the path are so reached. But where such a minimum seemed deep enough to raise the barrier, and its way in lay within about 30 kJ/mol of that top, ωB97M-V at 25 °C settles it for all methods. Every method's barrier is along the path that is lowest by ωB97M-V, which needn't be its own lowest. Rates are Eyring's, with no tunnelling or recrossing. The continuum is that of pure water at 25 °C at every temperature, which is a rough stand-in for a hot or concentrated bath, and its own entropy is counted in the energy. Bringing molecules together costs a gas's entropy here, so a barrier from the separate reactants probably grows too fast with temperature, by roughly 15 kJ/mol in 100 K, and these rates give no reliable activation energy."}, "known_errors": "These calculations missed their check against measurements, in every method. On 31 measured rates of molecules in water, ωB97M-V's barriers are 13 kJ/mol (17%) off on average, which is over a hundredfold in rate. It orders 49 of 53 clearly different pairs of molecules' rates rightly, but its differences are about as far off as the measured ones are large. Against 19 etch rates of Si, Ge and their compounds, each taken as one site's barrier, it's 27 kJ/mol (30%) off, and orders only 16 of 21 clear pairs rightly, so it doesn't predict selectivities. Its 22 activation energies are 30 kJ/mol (51%) too low on average. No molecule tested an oxidation, fluoride's attack on Si, or any bond of Si or Ge but Si–O, and nothing tested HfO₂, ZrO₂, a low-k film or any III–V compound but AlN. For bonds of Ge, ωB97M-V rightly makes SiGe slower than Si in TMAH, but with a barrier 40 kJ/mol (46%) too high. That of Ge in H₂O₂ is 57 (83%) too high, which wrongly makes it slower than Si there, though it really etches far faster. The continuum alone hydrates a small ion too weakly, so with few waters the separate reactants lie too high, by tens of kJ/mol where there are none, and the levels above them are too low. The barrier can still be much higher, with so little water to carry a proton or hydrate the group that leaves. Water's own path also runs in such a bath, so a barrier above water's doesn't mean that this etchant slows the step. In our own tests, three new searches in place of the one, with an earlier and less thorough way of following them up, moved 102 barriers by 4 kJ/mol (6%) on average, 13 of them by over 10, and by at most 26. Converging and vibrating the structures again in a triple-zeta basis on every atom moved 21 smaller cases' barriers by 1.2 kJ/mol (1.4%) on average, and by at most 4. The forces leave out the grid's response. Adding it, on a finer grid, moved 34 structures' free energies by 0.3 kJ/mol on average (0.4% of a typical barrier), and by at most 3.", "separate_reactants": {"about": "The zero of every level is the cluster alone at 1 mol/L, and the etchant together with its waters at 1 mol/L, each in the continuum.", "cluster": {"centre": "Ge2", "centre's_charge": 0.85, "centre's_neighbours": [{"atoms": "Ge2–Si5", "group": "SiH₃, which leaves", "length_ang": 2.409, "bond_order": 0.93, "charge": 0.41}, {"atoms": "Ge2–O1", "group": "OH", "length_ang": 1.83, "bond_order": 0.74, "charge": -0.89, "hydrogen_bonds_accepted": 0, "angle_from_the_leaving_atom": 109}, {"atoms": "Ge2–O3", "group": "OH", "length_ang": 1.83, "bond_order": 0.74, "charge": -0.89, "hydrogen_bonds_accepted": 0, "angle_from_the_leaving_atom": 110}, {"atoms": "Ge2–Si4", "group": "SiH₃", "length_ang": 2.398, "bond_order": 0.96, "charge": 0.44, "angle_from_the_leaving_atom": 123}], "highest_filled_eV": -9.511, "lowest_empty_eV": 0.824}, "etchant_with_its_waters": {"molecules": "OH⁻ + H₂O", "highest_filled_eV": -9.357}}, "mechanism": "associative: the centre takes a new group, and the bond breaks afterwards", "lowest_path_found": [{"point": "the reactants' complex", "molecules": "GeSi₂H₇O₂⁻ + 2 H₂O", "free_energy_at_25_C_kJ_per_mol": {"ωB97M-V": -9.0, "PBE0-D3(BJ)": -14.1, "r²SCAN-D4": -18.7, "LC-ωPBE-D3(BJ)": -8.3, "CCSD(T)": -14.4, "ωB97M-V in C-PCM": -22.1}, "energy_without_thermal_terms_by_ωB97M-V_kJ_per_mol": -55.9, "centre": "Ge2", "centre's_charge": 0.86, "centre's_neighbours": [{"atoms": "Ge2–Si5", "group": "SiH₃, which leaves", "length_ang": 2.415, "bond_order": 0.92, "charge": 0.35}, {"atoms": "Ge2–O1", "group": "O", "length_ang": 1.757, "bond_order": 0.95, "charge": -1.03, "hydrogen_bonds_accepted": 2, "angle_from_the_leaving_atom": 111}, {"atoms": "Ge2–O3", "group": "OH", "length_ang": 1.859, "bond_order": 0.68, "charge": -0.92, "hydrogen_bonds_accepted": 0, "angle_from_the_leaving_atom": 106}, {"atoms": "Ge2–Si4", "group": "SiH₃", "length_ang": 2.409, "bond_order": 0.93, "charge": 0.37, "angle_from_the_leaving_atom": 117}]}, {"point": "saddle 1", "what": "Between the two ends of its descents, Ge2–O6 forms and H16 moves from O6 to O7.", "unstable_mode_per_cm": "667i", "that_mode_mostly_changes": ["O6–H16", "O7–H16"], "free_energy_at_25_C_kJ_per_mol": {"ωB97M-V": 10.4, "PBE0-D3(BJ)": 10.8, "r²SCAN-D4": 1.5, "LC-ωPBE-D3(BJ)": 14.7, "CCSD(T)": 18.0, "ωB97M-V in C-PCM": -5.8}, "energy_without_thermal_terms_by_ωB97M-V_kJ_per_mol": -37.0, "centre": "Ge2", "centre's_charge": 0.87, "centre's_neighbours": [{"atoms": "Ge2–Si5", "group": "SiH₃, which leaves", "length_ang": 2.391, "bond_order": 0.94, "charge": 0.41}, {"atoms": "Ge2–O1", "group": "OH", "length_ang": 1.856, "bond_order": 0.69, "charge": -0.91, "hydrogen_bonds_accepted": 0, "angle_from_the_leaving_atom": 102}, {"atoms": "Ge2–O3", "group": "OH", "length_ang": 1.822, "bond_order": 0.74, "charge": -0.93, "hydrogen_bonds_accepted": 0, "angle_from_the_leaving_atom": 112}, {"atoms": "Ge2–Si4", "group": "SiH₃", "length_ang": 2.395, "bond_order": 0.93, "charge": 0.4, "angle_from_the_leaving_atom": 122}, {"atoms": "Ge2–O6", "group": "OH", "length_ang": 2.773, "bond_order": 0.1, "charge": -0.95, "hydrogen_bonds_accepted": 1, "angle_from_the_leaving_atom": 75}], "other_changing_bonds": [{"atoms": "O6–H16", "length_ang": 1.269, "bond_order": 0.39}, {"atoms": "O7–H16", "length_ang": 1.163, "bond_order": 0.48}]}, {"point": "intermediate 1", "what": "an adduct", "molecules": "GeSi₂H₉O₃⁻ + H₂O", "free_energy_at_25_C_kJ_per_mol": {"ωB97M-V": 1.4, "PBE0-D3(BJ)": 6.0, "r²SCAN-D4": -2.0, "LC-ωPBE-D3(BJ)": 9.0, "CCSD(T)": 11.5, "ωB97M-V in C-PCM": -12.0}, "energy_without_thermal_terms_by_ωB97M-V_kJ_per_mol": -54.2, "centre": "Ge2", "centre's_charge": 0.89, "centre's_neighbours": [{"atoms": "Ge2–Si5", "group": "SiH₃, which leaves", "length_ang": 2.398, "bond_order": 0.93, "charge": 0.38}, {"atoms": "Ge2–O1", "group": "OH", "length_ang": 1.85, "bond_order": 0.68, "charge": -0.91, "hydrogen_bonds_accepted": 0, "angle_from_the_leaving_atom": 118}, {"atoms": "Ge2–O3", "group": "OH", "length_ang": 1.949, "bond_order": 0.55, "charge": -0.97, "hydrogen_bonds_accepted": 0, "angle_from_the_leaving_atom": 93}, {"atoms": "Ge2–Si4", "group": "SiH₃", "length_ang": 2.401, "bond_order": 0.92, "charge": 0.37, "angle_from_the_leaving_atom": 126}, {"atoms": "Ge2–O6", "group": "OH", "length_ang": 2.103, "bond_order": 0.38, "charge": -0.94, "hydrogen_bonds_accepted": 1, "angle_from_the_leaving_atom": 87}]}, {"point": "saddle 2", "what": "Between the two ends of its descents, Ge2–Si5 breaks.", "unstable_mode_per_cm": "66i", "that_mode_mostly_changes": ["Ge2–Si5"], "free_energy_at_25_C_kJ_per_mol": {"ωB97M-V": 48.1, "PBE0-D3(BJ)": 50.8, "r²SCAN-D4": 50.4, "LC-ωPBE-D3(BJ)": 64.1, "CCSD(T)": 56.7, "ωB97M-V in C-PCM": 28.2}, "energy_without_thermal_terms_by_ωB97M-V_kJ_per_mol": -1.9, "centre": "Ge2", "centre's_charge": 1.28, "centre's_neighbours": [{"atoms": "Ge2–Si5", "group": "SiH₃, which leaves", "length_ang": 3.433, "bond_order": 0.16, "charge": -0.26}, {"atoms": "Ge2–O1", "group": "OH", "length_ang": 1.82, "bond_order": 0.7, "charge": -0.85, "hydrogen_bonds_accepted": 1, "angle_from_the_leaving_atom": 82}, {"atoms": "Ge2–O3", "group": "OH", "length_ang": 1.812, "bond_order": 0.73, "charge": -0.89, "hydrogen_bonds_accepted": 0, "angle_from_the_leaving_atom": 76}, {"atoms": "Ge2–Si4", "group": "SiH₃", "length_ang": 2.38, "bond_order": 0.92, "charge": 0.4, "angle_from_the_leaving_atom": 72}, {"atoms": "Ge2–O7", "group": "OH", "length_ang": 1.828, "bond_order": 0.71, "charge": -0.9, "hydrogen_bonds_accepted": 0, "angle_from_the_leaving_atom": 175}]}, {"point": "intermediate 2", "what": "an intermediate with the bond broken and a new group on the centre", "molecules": "GeSiH₆O₃ + SiH₃⁻ + H₂O", "free_energy_at_25_C_kJ_per_mol": {"ωB97M-V": 38.6, "PBE0-D3(BJ)": 40.3, "r²SCAN-D4": 37.6, "LC-ωPBE-D3(BJ)": 53.9, "CCSD(T)": 46.4, "ωB97M-V in C-PCM": 18.6}, "energy_without_thermal_terms_by_ωB97M-V_kJ_per_mol": -13.6, "centre": "Ge2", "centre's_charge": 1.32, "centre's_neighbours": [{"atoms": "Ge2–Si5", "group": "SiH₃, which leaves", "length_ang": 3.941, "bond_order": 0, "charge": -0.28}, {"atoms": "Ge2–O1", "group": "OH", "length_ang": 1.81, "bond_order": 0.73, "charge": -0.89, "hydrogen_bonds_accepted": 0, "angle_from_the_leaving_atom": 66}, {"atoms": "Ge2–O3", "group": "OH", "length_ang": 1.806, "bond_order": 0.74, "charge": -0.89, "hydrogen_bonds_accepted": 0, "angle_from_the_leaving_atom": 167}, {"atoms": "Ge2–Si4", "group": "SiH₃", "length_ang": 2.401, "bond_order": 0.9, "charge": 0.39, "angle_from_the_leaving_atom": 69}, {"atoms": "Ge2–O6", "group": "OH", "length_ang": 1.791, "bond_order": 0.78, "charge": -0.91, "hydrogen_bonds_accepted": 0, "angle_from_the_leaving_atom": 91}]}, {"point": "saddle 3", "what": "Between the two ends of its descents, H16 moves from O6 to Si5.", "unstable_mode_per_cm": "1193i", "that_mode_mostly_changes": ["O6–H16", "Si5–H16"], "free_energy_at_25_C_kJ_per_mol": {"ωB97M-V": 50.1, "PBE0-D3(BJ)": 47.4, "r²SCAN-D4": 35.7, "LC-ωPBE-D3(BJ)": 60.4, "CCSD(T)": 54.2, "ωB97M-V in C-PCM": 29.1}, "energy_without_thermal_terms_by_ωB97M-V_kJ_per_mol": 16.4, "centre": "Ge2", "centre's_charge": 1.3, "centre's_neighbours": [{"atoms": "Ge2–Si5", "group": "SiH₃, which leaves", "length_ang": 4.077, "bond_order": 0, "charge": -0.01}, {"atoms": "Ge2–O1", "group": "OH", "length_ang": 1.822, "bond_order": 0.71, "charge": -0.9, "hydrogen_bonds_accepted": 0, "angle_from_the_leaving_atom": 123}, {"atoms": "Ge2–O3", "group": "OH", "length_ang": 1.821, "bond_order": 0.73, "charge": -0.91, "hydrogen_bonds_accepted": 0, "angle_from_the_leaving_atom": 126}, {"atoms": "Ge2–Si4", "group": "SiH₃", "length_ang": 2.394, "bond_order": 0.91, "charge": 0.38, "angle_from_the_leaving_atom": 73}, {"atoms": "Ge2–O6", "group": "OH", "length_ang": 1.765, "bond_order": 0.88, "charge": -0.95, "hydrogen_bonds_accepted": 1, "angle_from_the_leaving_atom": 45}], "other_changing_bonds": [{"atoms": "Si5–H16", "length_ang": 1.838, "bond_order": 0.56}, {"atoms": "O6–H16", "length_ang": 1.246, "bond_order": 0.38}], "other_imaginary_modes_counted_as_real_per_cm": ["34i"]}, {"point": "the products' complex", "molecules": "GeSiH₅O₃⁻ + SiH₄ + H₂O", "free_energy_at_25_C_kJ_per_mol": {"ωB97M-V": -35.1, "PBE0-D3(BJ)": -21.5, "r²SCAN-D4": -36.2, "LC-ωPBE-D3(BJ)": -26.6, "CCSD(T)": -36.8, "ωB97M-V in C-PCM": -37.6}, "energy_without_thermal_terms_by_ωB97M-V_kJ_per_mol": -77.0, "centre": "Ge2", "centre's_charge": 1.3, "centre's_neighbours": [{"atoms": "Ge2–Si5", "group": "SiH₄, which leaves", "length_ang": 4.296, "bond_order": 0, "charge": 0.57}, {"atoms": "Ge2–O1", "group": "O", "length_ang": 1.728, "bond_order": 1.04, "charge": -1.1, "hydrogen_bonds_accepted": 1}, {"atoms": "Ge2–O3", "group": "OH", "length_ang": 1.835, "bond_order": 0.68, "charge": -0.91, "hydrogen_bonds_accepted": 0}, {"atoms": "Ge2–Si4", "group": "SiH₃", "length_ang": 2.403, "bond_order": 0.88, "charge": 0.33}, {"atoms": "Ge2–O6", "group": "OH", "length_ang": 1.833, "bond_order": 0.68, "charge": -0.91, "hydrogen_bonds_accepted": 0}]}], "barrier": {"at_25_C_kJ_per_mol": {"ωB97M-V": 59.1, "PBE0-D3(BJ)": 65.0, "r²SCAN-D4": 69.1, "LC-ωPBE-D3(BJ)": 72.4, "CCSD(T)": 71.0, "ωB97M-V in C-PCM": 51.2}, "range_over_the_methods_kJ_per_mol": 21.2, "that_range_as_percent_of_ωB97M-V's_barrier": 36, "by_ωB97M-V_it_runs": "from the reactants' complex to saddle 3", "its_parts_by_ωB97M-V_kJ_per_mol": {"energy_in_a_vacuum": 43.4, "the_continuum": 29.0, "zero_point_energy": -14.6, "thermal_enthalpy": -2.0, "minus_T_times_entropy": 3.4}, "the_same_rise_by_the_structures'_B3LYP-D4_kJ_per_mol": 75.0}, "rates": [{"celsius": 25, "barrier_by_ωB97M-V_kJ_per_mol": 59.1, "log10_of_the_rate_per_second_with_1_mol_per_L_of_etchant": {"ωB97M-V": 2.4, "PBE0-D3(BJ)": 1.4, "r²SCAN-D4": 0.7, "LC-ωPBE-D3(BJ)": 0.1, "CCSD(T)": 0.3, "ωB97M-V in C-PCM": 3.8}, "log10_of_the_dilute_rate_constant_from_the_separate_reactants_by_ωB97M-V_L_per_mol_s": 4.0}, {"celsius": 80, "barrier_by_ωB97M-V_kJ_per_mol": 59.4, "log10_of_the_rate_per_second_with_1_mol_per_L_of_etchant": {"ωB97M-V": 4.1, "PBE0-D3(BJ)": 3.1, "r²SCAN-D4": 2.5, "LC-ωPBE-D3(BJ)": 2.1, "CCSD(T)": 2.3, "ωB97M-V in C-PCM": 5.2}}], "net_reaction": {"about": "That bond's reaction with the neutral reagent, between separate molecules in the continuum with no explicit water, each at 1 mol/L but for water, which is pure. Against eight measured equilibria, ωB97M-V's net reactions are 28 kJ/mol (109%) too favourable for the four in which HF replaces a borate's OH, and 6 (47%) off on average for the rest.", "smiles": "O + [OH][Ge]([OH])([SiH3])[SiH3] >> [OH][Ge]([OH])([OH])[SiH3] + [SiH4]", "free_energy_at_25_C_kJ_per_mol": {"ωB97M-V": -41.9, "PBE0-D3(BJ)": -27.2, "r²SCAN-D4": -40.2, "LC-ωPBE-D3(BJ)": -33.3, "CCSD(T)": -37.3, "ωB97M-V in C-PCM": -43.0}, "energy_without_thermal_terms_by_ωB97M-V_kJ_per_mol": -25.1}, "starts_in_the_search": 9050, "series": ["Ge–SiH₃, with OH or SiH₃ on the centre, in which what changes is the number of SiH₃ groups on the centre", "Ge(SiH₃)–SiH₃, with H or OH on the centre, in which what changes is the number of OH groups on the centre", "Ge(SiH₃)–SiH₃, with OH or F on the centre, in which what changes is the number of F groups on the centre", "M(OH)₂ with two M′H₃ groups, one of which leaves, in which what changes is the elements M and M′", "Ge(SiH₃)(OH)₂–SiH₃ with each etchant"], "structures_ang": {"the separate cluster": ["O -0.869 -1.745 0.795", "Ge -0.064 -0.153 0.389", "O 0.074 0.758 1.970", "Si 2.197 -0.765 -0.128", "Si -1.464 1.079 -1.136", "H -1.830 -1.659 0.901", "H -0.764 1.171 2.234", "H 2.761 -1.532 1.010", "H 2.994 0.466 -0.354", "H 2.204 -1.599 -1.355", "H -0.835 2.392 -1.423", "H -1.609 0.303 -2.392", "H -2.795 1.282 -0.510"], "the reactants' complex": ["O 1.290 -0.413 0.306", "Ge -0.459 -0.515 0.167", "O -1.022 -2.138 0.877", "Si -1.580 1.031 1.635", "Si -1.148 -0.517 -2.147", "O 2.147 1.366 2.007", "O 2.583 -0.328 -1.954", "H 1.806 0.659 1.361", "H -0.685 -2.884 0.357", "H -3.056 0.858 1.557", "H -1.254 2.430 1.251", "H -1.154 0.812 3.043", "H -2.632 -0.570 -2.252", "H -0.676 0.714 -2.834", "H -0.587 -1.701 -2.852", "H 1.966 1.004 2.887", "H 2.391 0.542 -2.331", "H 2.070 -0.349 -1.077"], "saddle 1": ["O 2.219 -1.724 -0.511", "Ge 0.810 -0.557 -0.195", "O 1.213 -0.098 1.521", "Si -1.224 -1.818 -0.287", "Si 1.282 1.206 -1.740", "O -1.322 1.198 0.061", "O -0.878 1.326 2.446", "H 2.130 -2.542 0.001", "H 0.462 0.402 1.947", "H -1.984 -1.494 -1.520", "H -0.913 -3.276 -0.314", "H -2.063 -1.552 0.907", "H 0.218 1.277 -2.773", "H 1.354 2.502 -1.020", "H 2.583 0.981 -2.429", "H -1.142 1.296 1.313", "H -1.543 0.785 2.895", "H -1.204 2.088 -0.300"], "intermediate 1": ["O -0.634 0.013 -1.951", "Ge -0.382 0.607 -0.218", "O -0.533 2.444 -0.853", "Si 1.905 0.668 0.511", "Si -2.317 0.805 1.184", "O -0.385 -1.446 0.238", "O 1.296 -2.919 -1.176", "H -0.581 -0.955 -1.956", "H 0.154 2.646 -1.507", "H 2.732 -0.195 -0.378", "H 2.502 2.033 0.502", "H 2.019 0.130 1.894", "H -3.452 0.073 0.554", "H -2.057 0.177 2.508", "H -2.755 2.208 1.422", "H -0.248 -1.587 1.187", "H 2.057 -2.345 -1.348", "H 0.678 -2.356 -0.614"], "saddle 2": ["O -1.560 1.113 0.305", "Ge -1.261 -0.608 -0.205", "O -1.379 -0.710 -2.010", "Si 0.490 -1.766 0.915", "Si 1.718 0.706 -1.293", "O 0.380 2.449 1.748", "O -2.914 -1.260 0.224", "H -2.453 1.204 0.679", "H -0.514 -0.402 -2.343", "H 1.357 -0.783 1.601", "H 1.236 -2.545 -0.098", "H -0.085 -2.701 1.926", "H 1.869 1.694 -2.447", "H 2.228 1.640 -0.194", "H 3.029 -0.044 -1.507", "H 1.148 2.259 1.182", "H -0.354 1.984 1.284", "H -2.935 -2.230 0.231"], "intermediate 2": ["O -1.293 -1.001 1.638", "Ge -0.183 0.427 1.559", "O -0.077 0.898 3.299", "Si 1.924 0.006 0.488", "Si -0.665 -1.397 -1.902", "O -1.104 1.851 0.983", "O -0.826 1.946 -1.741", "H -1.270 -1.503 0.800", "H 0.406 0.245 3.828", "H 2.983 0.231 1.506", "H 1.966 -1.400 0.030", "H 2.099 0.955 -0.633", "H -1.756 -1.900 -2.845", "H 0.482 -2.222 -2.474", "H -0.998 -2.353 -0.748", "H -1.024 1.955 0.000", "H -0.705 0.950 -1.809", "H 0.041 2.312 -1.979"], "saddle 3": ["O -2.436 -0.338 1.448", "Ge -0.962 -0.672 0.431", "O -0.494 -2.395 0.788", "Si -1.396 -0.425 -1.909", "Si 1.505 2.255 -0.971", "O 0.283 0.362 1.135", "O 1.820 -1.478 2.388", "H -3.216 -0.819 1.129", "H 0.263 -2.395 1.408", "H -0.197 -0.856 -2.666", "H -1.694 1.000 -2.186", "H -2.561 -1.268 -2.277", "H 0.715 3.503 -1.299", "H 2.873 2.841 -0.695", "H 1.713 1.676 -2.353", "H 0.788 1.127 0.292", "H 1.657 -1.418 3.341", "H 1.338 -0.700 1.996"], "the products' complex": ["O -0.585 -0.860 -1.546", "Ge -0.431 0.849 -1.338", "O -0.485 1.735 -2.944", "Si 1.459 1.615 -0.068", "Si -1.097 -1.384 2.270", "O -1.975 1.611 -0.711", "O 1.586 -2.176 -0.904", "H 0.742 -1.663 -1.138", "H 0.194 1.396 -3.548", "H 2.709 1.326 -0.817", "H 1.356 3.081 0.154", "H 1.506 0.925 1.244", "H -1.352 0.022 1.875", "H -2.033 -2.281 1.550", "H -1.305 -1.527 3.733", "H -2.171 1.308 0.190", "H 0.301 -1.748 1.935", "H 1.578 -2.229 0.063"]}, "run_times": ["search by a learned potential (OrbMol-v2) plus a model of solvation, 3 runs (11 to 18 atoms): 35 to 1,393 s each on 16 vCPUs (AMD EPYC).", "convergence of saddles, with the descents to their ends, by B3LYP-D4 in C-PCM water, in PySCF, 7 runs (18 atoms): 34 to 872 s each on 8 vCPUs (AMD EPYC, Intel Xeon).", "relaxation of the lowest candidates by B3LYP-D4 in C-PCM water, in PySCF, 4 runs (18 atoms): 224 to 373 s each on 8 vCPUs (AMD EPYC).", "vibrations by B3LYP-D4 in C-PCM water, in PySCF, 8 runs (13 to 18 atoms): 110 to 364 s each on 16 vCPUs (AMD EPYC, Intel Xeon).", "def2-TZVPD single points in PySCF, in four functionals in SMD water, and in ωB97M-V also in C-PCM and a vacuum, 14 runs (3 to 18 atoms): 18 to 449 s each on 4 vCPUs (AMD EPYC, Intel Xeon).", "relaxation of the lowest candidates by B3LYP-D4 in C-PCM water, in PySCF, 5 runs (3 to 13 atoms): 15 to 128 s each on 4 vCPUs (AMD EPYC).", "search by a learned potential (OrbMol-v2) plus a model of solvation, 3 runs (3 to 5 atoms): 10 to 234 s each on 4 vCPUs (AMD EPYC).", "vibrations by B3LYP-D4 in C-PCM water, in PySCF, 4 runs (3 to 11 atoms): 7 to 236 s each on 4 vCPUs (AMD EPYC)."]}